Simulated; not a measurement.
{"material": "amorphous In₀.₆Al₀.₄O₁.₅ on GaN", "family": "amorphous insulators on GaN and silicon carbide", "design": {"channel": "GaN", "host": "In", "guest": "Al", "share": 0.4, "nitrogen": 0}, "what": "one periodic stack of amorphous In₀.₆Al₀.₄O₁.₅ and GaN(0001), with two interfaces", "formula": "Al20Ga120In30H18N120O84", "method": "Quenched from the melt with the learned potential PET-MAD, and partly relaxed in r²SCAN with the channel's inner planes held. The barriers use this stack's line-up, HSE06 edges for the channel, and dielectric-dependent PBE0 edges for the vibrating glass. The channel is two mirrored halves, whose backs are capped with hydrogen and face each other across a gap.", "check_against_measurements": {"summary": "Barriers for holes were compared with 18 photoemission values from three groups, mostly of simple oxides on GaN. A change of insulator within one group's values was 0.63 eV off, against 1.03 eV for predicting no change, but among the metal oxides alone it was hardly better than predicting no change. Barriers for electrons failed the same check (1.6 eV off, no better than no change), and oxynitrides, the interface's own dipole and the other properties are unchecked.", "properties": {"barrier for holes": {"bar": "missed, with an error in a change of 0.63 eV, where 0.5 was allowed and predicting no change gives 1.03", "least_change_taken_as_resolved": "0.65 eV"}}, "failed": {"barrier for electrons": "an error in a change of 1.63 eV, against a bar of 0.50 and 1.60 for predicting no change"}}, "known_limit": "Against 12 measured cases on GaN and SiC, ten of this method's conduction edges were within about 0.8 eV, as often high as low. MgO's was about 3 eV too low, and that of an oxide of Al and Ti 1.5 eV too high. So a change in the barrier for electrons between insulators was no better than predicting none.", "caveats": ["By our own rule, a cell is partly crystallised if its cations' strongest Bragg peak is over half a perfect crystal's. Glassy ones have 0.15 to 0.4 of it, and some lie between.", "The hybrid's gaps of these glasses can miss those of real films by about 2 eV either way. Silica's is 9.9 eV against a measured 8.9 (Afanas'ev and Stesmans, 2000), and MgO's barriers on GaN are 2.3 eV for holes and 0.1 for electrons, against a measured 1.2 and 2.8 (Supardan and colleagues, 2019)."], "quench_ps": 13.8, "partly_crystallised": false, "strongest_bragg_peak_of_the_cations": 0.254, "barriers_ev": {"electrons": -0.487, "holes": 1.235}, "r2scan_gap_at_one_k_point_ev": 2.127, "largest_force_left_ev_angstrom": 0.064, "structure_from_learned_potential": {"lattice_angstrom": [[9.567, 5.524, 0.0], [-9.567, 5.524, 0.0], [0.0, 0.0, 46.842]], "sites_fractional": [["Ga", 0.0043, 0.5003, 0.6], ["Ga", 0.1734, 0.8395, 0.5993], ["Ga", 0.0032, 0.0027, 0.5978], ["Ga", 0.1684, 0.3353, 0.5992], ["Ga", 0.336, 0.6683, 0.5993], ["Ga", 0.3376, 0.1674, 0.5996], ["Ga", 0.503, 0.5015, 0.5995], ["Ga", 0.6699, 0.8371, 0.5979], ["Ga", 0.5035, 0.0047, 0.599], ["Ga", 0.6705, 0.3358, 0.5989], ["Ga", 0.8374, 0.6713, 0.5991], ["Ga", 0.8393, 0.1708, 0.5997], ["N", 0.1698, 0.6694, 0.5858], ["N", 0.3384, 0.0036, 0.5845], ["N", 0.171, 0.1696, 0.5856], ["N", 0.3363, 0.5016, 0.5858], ["N", 0.502, 0.8361, 0.5857], ["N", 0.5029, 0.335, 0.5856], ["N", 0.6689, 0.6684, 0.5851], ["N", 0.8366, 0.0038, 0.5847], ["N", 0.6713, 0.1697, 0.5855], ["N", 0.8383, 0.5044, 0.5862], ["N", 0.0043, 0.8353, 0.5853], ["N", 0.004, 0.3357, 0.5847], ["Ga", 0.1669, 0.6669, 0.5441], ["Ga", 0.334, 0.0006, 0.5435], ["Ga", 0.1676, 0.1673, 0.5439], ["Ga", 0.3335, 0.5, 0.544], ["Ga", 0.4999, 0.8337, 0.5438], ["Ga", 0.5002, 0.3334, 0.5439], ["Ga", 0.6669, 0.6667, 0.5436], ["Ga", 0.8339, 0.001, 0.5435], ["Ga", 0.6674, 0.1668, 0.5439], ["Ga", 0.8344, 0.5006, 0.5441], ["Ga", 0.0009, 0.8333, 0.5437], ["Ga", 0.0003, 0.3334, 0.5437], ["N", 0.0, 0.5, 0.5299], ["N", 0.1667, 0.8333, 0.5299], ["N", 0.0, 0.0, 0.5299], ["N", 0.1667, 0.3333, 0.5299], ["N", 0.3333, 0.6667, 0.5299], ["N", 0.3333, 0.1667, 0.5299], ["N", 0.5, 0.5, 0.5299], ["N", 0.6667, 0.8333, 0.5299], ["N", 0.5, 0.0, 0.5299], ["N", 0.6667, 0.3333, 0.5299], ["N", 0.8333, 0.6667, 0.5299], ["N", 0.8333, 0.1667, 0.5299], ["Ga", 0.0, 0.5, 0.4881], ["Ga", 0.1667, 0.8333, 0.4881], ["Ga", 0.0, 0.0, 0.4881], ["Ga", 0.1667, 0.3333, 0.4881], ["Ga", 0.3333, 0.6667, 0.4881], ["Ga", 0.3333, 0.1667, 0.4881], ["Ga", 0.5, 0.5, 0.4881], ["Ga", 0.6667, 0.8333, 0.4881], ["Ga", 0.5, 0.0, 0.4881], ["Ga", 0.6667, 0.3333, 0.4881], ["Ga", 0.8333, 0.6667, 0.4881], ["Ga", 0.8333, 0.1667, 0.4881], ["N", 0.1667, 0.6667, 0.4744], ["N", 0.3333, 1.0, 0.4744], ["N", 0.1667, 0.1667, 0.4744], ["N", 0.3333, 0.5, 0.4744], ["N", 0.5, 0.8333, 0.4744], ["N", 0.5, 0.3333, 0.4744], ["N", 0.6667, 0.6667, 0.4744], ["N", 0.8333, 1.0, 0.4744], ["N", 0.6667, 0.1667, 0.4744], ["N", 0.8333, 0.5, 0.4744], ["N", 0.0, 0.8333, 0.4744], ["N", 1.0, 0.3333, 0.4744], ["Ga", 0.1667, 0.6667, 0.4327], ["Ga", 0.3333, 1.0, 0.4327], ["Ga", 0.1667, 0.1667, 0.4327], ["Ga", 0.3333, 0.5, 0.4327], ["Ga", 0.5, 0.8333, 0.4327], ["Ga", 0.5, 0.3333, 0.4327], ["Ga", 0.6667, 0.6667, 0.4327], ["Ga", 0.8333, 1.0, 0.4327], ["Ga", 0.6667, 0.1667, 0.4327], ["Ga", 0.8333, 0.5, 0.4327], ["Ga", 0.0, 0.8333, 0.4327], ["Ga", 1.0, 0.3333, 0.4327], ["N", 0.0, 0.5, 0.419], ["N", 0.1667, 0.8333, 0.419], ["N", 0.0, 0.0, 0.419], ["N", 0.1667, 0.3333, 0.419], ["N", 0.3333, 0.6667, 0.419], ["N", 0.3333, 0.1667, 0.419], ["N", 0.5, 0.5, 0.419], ["N", 0.6667, 0.8333, 0.419], ["N", 0.5, 0.0, 0.419], ["N", 0.6667, 0.3333, 0.419], ["N", 0.8333, 0.6667, 0.419], ["N", 0.8333, 0.1667, 0.419], ["Ga", 0.0, 0.5, 0.3772], ["Ga", 0.1667, 0.8333, 0.3772], ["Ga", 0.0, 0.0, 0.3772], ["Ga", 0.1667, 0.3333, 0.3772], ["Ga", 0.3333, 0.6667, 0.3772], ["Ga", 0.3333, 0.1667, 0.3772], ["Ga", 0.5, 0.5, 0.3772], ["Ga", 0.6667, 0.8333, 0.3772], ["Ga", 0.5, 0.0, 0.3772], ["Ga", 0.6667, 0.3333, 0.3772], ["Ga", 0.8333, 0.6667, 0.3772], ["Ga", 0.8333, 0.1667, 0.3772], ["N", 0.1667, 0.6667, 0.3635], ["N", 0.3333, 1.0, 0.3635], ["N", 0.1667, 0.1667, 0.3635], ["N", 0.3333, 0.5, 0.3635], ["N", 0.5, 0.8333, 0.3635], ["N", 0.5, 0.3333, 0.3635], ["N", 0.6667, 0.6667, 0.3635], ["N", 0.8333, 1.0, 0.3635], ["N", 0.6667, 0.1667, 0.3635], ["N", 0.8333, 0.5, 0.3635], ["N", 0.0, 0.8333, 0.3635], ["N", 1.0, 0.3333, 0.3635], ["H", 0.3333, 1.0, 0.3418], ["H", 0.1667, 0.1667, 0.3418], ["H", 0.3333, 0.5, 0.3418], ["H", 0.5, 0.8333, 0.3418], ["H", 0.6667, 0.6667, 0.3418], ["H", 0.6667, 0.1667, 0.3418], ["H", 0.8333, 0.5, 0.3418], ["H", 0.0, 0.8333, 0.3418], ["H", 1.0, 0.3333, 0.3418], ["Ga", 0.9983, 0.4956, 0.0022], ["Ga", 0.1739, 0.835, 0.0001], ["Ga", 0.9963, 0.9992, 0.9994], ["Ga", 0.1614, 0.3287, 0.9995], ["Ga", 0.3286, 0.6665, 0.007], ["Ga", 0.323, 0.1586, 0.9984], ["Ga", 0.4993, 0.4996, 0.0015], ["Ga", 0.6661, 0.827, 0.0012], ["Ga", 0.4986, 0.9994, 0.9958], ["Ga", 0.6651, 0.3373, 0.9975], ["Ga", 0.8426, 0.6677, 0.0005], ["Ga", 0.8323, 0.1634, 0.0013], ["N", 0.163, 0.6653, 0.016], ["N", 0.3395, 0.0038, 0.0132], ["N", 0.1641, 0.1653, 0.0138], ["N", 0.3288, 0.4983, 0.0141], ["N", 0.4985, 0.8342, 0.0132], ["N", 0.4933, 0.3273, 0.0124], ["N", 0.6706, 0.6633, 0.014], ["N", 0.8298, 0.9942, 0.0149], ["N", 0.6634, 0.1675, 0.0116], ["N", 0.831, 0.4955, 0.0144], ["N", 0.0067, 0.8376, 0.0136], ["N", 0.9972, 0.3286, 0.015], ["Ga", 0.165, 0.6669, 0.057], ["Ga", 0.3352, 0.0012, 0.0547], ["Ga", 0.1667, 0.1663, 0.0551], ["Ga", 0.3322, 0.4982, 0.0562], ["Ga", 0.5019, 0.8363, 0.0556], ["Ga", 0.4991, 0.3312, 0.0545], ["Ga", 0.668, 0.6664, 0.0555], ["Ga", 0.834, 0.9997, 0.0557], ["Ga", 0.666, 0.1674, 0.0541], ["Ga", 0.8322, 0.4987, 0.0555], ["Ga", 0.0013, 0.8346, 0.055], ["Ga", 0.9998, 0.3325, 0.0559], ["N", 0.0, 0.5, 0.0691], ["N", 0.1667, 0.8333, 0.0691], ["N", 0.0, 0.0, 0.0691], ["N", 0.1667, 0.3333, 0.0691], ["N", 0.3333, 0.6667, 0.0691], ["N", 0.3333, 0.1667, 0.0691], ["N", 0.5, 0.5, 0.0691], ["N", 0.6667, 0.8333, 0.0691], ["N", 0.5, 0.0, 0.0691], ["N", 0.6667, 0.3333, 0.0691], ["N", 0.8333, 0.6667, 0.0691], ["N", 0.8333, 0.1667, 0.0691], ["Ga", 0.0, 0.5, 0.1109], ["Ga", 0.1667, 0.8333, 0.1109], ["Ga", 0.0, 0.0, 0.1109], ["Ga", 0.1667, 0.3333, 0.1109], ["Ga", 0.3333, 0.6667, 0.1109], ["Ga", 0.3333, 0.1667, 0.1109], ["Ga", 0.5, 0.5, 0.1109], ["Ga", 0.6667, 0.8333, 0.1109], ["Ga", 0.5, 0.0, 0.1109], ["Ga", 0.6667, 0.3333, 0.1109], ["Ga", 0.8333, 0.6667, 0.1109], ["Ga", 0.8333, 0.1667, 0.1109], ["N", 0.1667, 0.6667, 0.1246], ["N", 0.3333, 1.0, 0.1246], ["N", 0.1667, 0.1667, 0.1246], ["N", 0.3333, 0.5, 0.1246], ["N", 0.5, 0.8333, 0.1246], ["N", 0.5, 0.3333, 0.1246], ["N", 0.6667, 0.6667, 0.1246], ["N", 0.8333, 1.0, 0.1246], ["N", 0.6667, 0.1667, 0.1246], ["N", 0.8333, 0.5, 0.1246], ["N", 0.0, 0.8333, 0.1246], ["N", 1.0, 0.3333, 0.1246], ["Ga", 0.1667, 0.6667, 0.1663], ["Ga", 0.3333, 1.0, 0.1663], ["Ga", 0.1667, 0.1667, 0.1663], ["Ga", 0.3333, 0.5, 0.1663], ["Ga", 0.5, 0.8333, 0.1663], ["Ga", 0.5, 0.3333, 0.1663], ["Ga", 0.6667, 0.6667, 0.1663], ["Ga", 0.8333, 1.0, 0.1663], ["Ga", 0.6667, 0.1667, 0.1663], ["Ga", 0.8333, 0.5, 0.1663], ["Ga", 0.0, 0.8333, 0.1663], ["Ga", 1.0, 0.3333, 0.1663], ["N", 0.0, 0.5, 0.18], ["N", 0.1667, 0.8333, 0.18], ["N", 0.0, 0.0, 0.18], ["N", 0.1667, 0.3333, 0.18], ["N", 0.3333, 0.6667, 0.18], ["N", 0.3333, 0.1667, 0.18], ["N", 0.5, 0.5, 0.18], ["N", 0.6667, 0.8333, 0.18], ["N", 0.5, 0.0, 0.18], ["N", 0.6667, 0.3333, 0.18], ["N", 0.8333, 0.6667, 0.18], ["N", 0.8333, 0.1667, 0.18], ["Ga", 0.0, 0.5, 0.2218], ["Ga", 0.1667, 0.8333, 0.2218], ["Ga", 0.0, 0.0, 0.2218], ["Ga", 0.1667, 0.3333, 0.2218], ["Ga", 0.3333, 0.6667, 0.2218], ["Ga", 0.3333, 0.1667, 0.2218], ["Ga", 0.5, 0.5, 0.2218], ["Ga", 0.6667, 0.8333, 0.2218], ["Ga", 0.5, 0.0, 0.2218], ["Ga", 0.6667, 0.3333, 0.2218], ["Ga", 0.8333, 0.6667, 0.2218], ["Ga", 0.8333, 0.1667, 0.2218], ["N", 0.1667, 0.6667, 0.2354], ["N", 0.3333, 1.0, 0.2354], ["N", 0.1667, 0.1667, 0.2354], ["N", 0.3333, 0.5, 0.2354], ["N", 0.5, 0.8333, 0.2354], ["N", 0.5, 0.3333, 0.2354], ["N", 0.6667, 0.6667, 0.2354], ["N", 0.8333, 1.0, 0.2354], ["N", 0.6667, 0.1667, 0.2354], ["N", 0.8333, 0.5, 0.2354], ["N", 0.0, 0.8333, 0.2354], ["N", 1.0, 0.3333, 0.2354], ["H", 0.3333, 1.0, 0.2572], ["H", 0.1667, 0.1667, 0.2572], ["H", 0.3333, 0.5, 0.2572], ["H", 0.5, 0.8333, 0.2572], ["H", 0.6667, 0.6667, 0.2572], ["H", 0.6667, 0.1667, 0.2572], ["H", 0.8333, 0.5, 0.2572], ["H", 0.0, 0.8333, 0.2572], ["H", 1.0, 0.3333, 0.2572], ["O", 0.3141, 0.323, 0.6921], ["Al", 0.9635, 0.146, 0.937], ["In", 0.6749, 0.5014, 0.6599], ["O", 0.583, 0.0591, 0.8841], ["O", 0.4736, 0.2076, 0.908], ["O", 0.6743, 0.4073, 0.7921], ["O", 0.1208, 0.6282, 0.8653], ["O", 0.1068, 0.0056, 0.8564], ["O", 0.0284, 0.4922, 0.6386], ["O", 0.8, 0.0111, 0.9175], ["O", 0.1877, 0.7129, 0.767], ["O", 0.5424, 0.0082, 0.9561], ["O", 0.5095, 0.7963, 0.9118], ["O", 0.8398, 0.0709, 0.853], ["O", 0.3033, 0.8726, 0.8872], ["O", 0.6986, 0.0563, 0.7709], ["In", 0.6787, 0.9359, 0.8803], ["O", 0.192, 0.5813, 0.9193], ["O", 0.4024, 0.4443, 0.9102], ["In", 0.684, 0.4443, 0.7462], ["In", 0.45, 0.3267, 0.9386], ["O", 0.2022, 0.8515, 0.6379], ["O", 0.7713, 0.8762, 0.7416], ["Al", 0.1556, 0.1615, 0.7787], ["O", 0.3055, 0.9847, 0.7381], ["Al", 0.8419, 0.2258, 0.8377], ["In", 0.1715, 0.675, 0.661], ["O", 0.8699, 0.3271, 0.6847], ["O", 0.7013, 0.6027, 0.9181], ["O", 0.4965, 0.6707, 0.6888], ["O", 0.6855, 0.8485, 0.6374], ["Al", 0.8906, 0.8791, 0.7673], ["O", 0.8832, 0.4639, 0.7487], ["Al", 0.5326, 0.6767, 0.8443], ["O", 0.0952, 0.8755, 0.9179], ["O", 0.2324, 0.0863, 0.8], ["In", 0.0932, 0.8244, 0.8733], ["Al", 0.2598, 0.1191, 0.8373], ["O", 0.4947, 0.8126, 0.8486], ["O", 0.4476, 0.9695, 0.7917], ["In", 0.8453, 0.0423, 0.709], ["O", 0.3221, 0.1385, 0.6383], ["O", 0.0934, 0.1341, 0.9135], ["O", 0.1853, 0.5028, 0.7444], ["Al", 0.1306, 0.6622, 0.8282], ["O", 0.985, 0.3038, 0.9181], ["In", 0.6139, 0.1945, 0.7877], ["O", 0.1626, 0.3287, 0.6392], ["Al", 0.8832, 0.1522, 0.774], ["O", 0.4851, 0.1422, 0.6856], ["In", 0.3666, 0.1885, 0.7173], ["O", 0.3733, 0.5447, 0.8604], ["In", 0.1572, 0.3223, 0.7209], ["O", 0.1384, 0.3166, 0.9608], ["O", 0.346, 0.666, 0.6394], ["O", 0.8742, 0.6729, 0.8601], ["O", 0.0194, 0.1878, 0.685], ["Al", 0.0037, 0.3306, 0.6597], ["O", 0.7806, 0.7407, 0.7898], ["Al", 0.316, 0.6704, 0.7578], ["O", 0.5031, 0.4935, 0.6391], ["O", 0.9463, 0.2142, 0.7393], ["In", 0.0358, 0.1389, 0.8721], ["O", 0.6928, 0.5273, 0.7029], ["In", 0.4369, 0.0076, 0.9181], ["Al", 0.1299, 0.0282, 0.9366], ["O", 0.659, 0.3809, 0.9586], ["O", 0.0393, 0.5098, 0.9647], ["O", 0.6496, 0.8201, 0.9623], ["In", 0.7832, 0.585, 0.8184], ["In", 0.5457, 0.6496, 0.9314], ["O", 0.2119, 0.1902, 0.7431], ["In", 0.4764, 0.9918, 0.716], ["O", 0.891, 0.6656, 0.9635], ["O", 0.2075, 0.0161, 0.6865], ["O", 0.83, 0.8573, 0.6882], ["O", 0.2013, 0.572, 0.8107], ["Al", 0.5419, 0.8991, 0.7732], ["O", 0.8539, 0.195, 0.6384], ["Al", 0.1049, 0.4319, 0.9414], ["In", 0.3263, 0.6934, 0.8857], ["In", 0.1591, 0.1473, 0.6611], ["O", 0.8124, 0.3452, 0.8601], ["O", 0.2189, 0.846, 0.8285], ["O", 0.2766, 0.2764, 0.8535], ["In", 0.0265, 0.4892, 0.7802], ["O", 0.0003, 0.0168, 0.9605], ["In", 0.6018, 0.2542, 0.8698], ["Al", 0.7839, 0.5332, 0.9396], ["O", 0.4801, 0.7194, 0.7827], ["Al", 0.7236, 0.6177, 0.8807], ["O", 0.0378, 0.3231, 0.8555], ["O", 0.5661, 0.5837, 0.8187], ["Al", 0.4122, 0.4123, 0.8743], ["O", 0.1911, 0.3199, 0.7914], ["O", 0.9714, 0.5961, 0.8105], ["O", 0.5068, 0.0124, 0.6389], ["Al", 0.6861, 0.9805, 0.9465], ["O", 0.4535, 0.8269, 0.7406], ["O", 0.0485, 0.6732, 0.6958], ["In", 0.6604, 0.6976, 0.7142], ["O", 0.9657, 0.0514, 0.7818], ["O", 0.6557, 0.1421, 0.8279], ["O", 0.989, 0.988, 0.6371], ["Al", 0.836, 0.8477, 0.6514], ["Al", 0.3397, 0.0041, 0.6594], ["O", 0.6621, 0.7323, 0.8711], ["O", 0.6767, 0.3429, 0.6384], ["In", 0.9796, 0.4392, 0.8872], ["In", 0.2131, 0.4096, 0.8289], ["O", 0.3489, 0.8601, 0.6815], ["In", 0.4467, 0.9671, 0.8398], ["O", 0.4202, 0.1378, 0.8454], ["O", 0.8296, 0.1308, 0.9632], ["O", 0.5793, 0.5619, 0.7511], ["In", 0.6837, 0.1879, 0.6634], ["O", 0.8241, 0.6877, 0.639], ["O", 0.6549, 0.0139, 0.6922], ["O", 0.0327, 0.8633, 0.7561], ["O", 0.4785, 0.4989, 0.9634], ["O", 0.5883, 0.448, 0.868], ["In", 0.0844, 0.6955, 0.9389], ["In", 0.3472, 0.4952, 0.665], ["In", 0.2282, 0.9072, 0.7812], ["In", 0.1144, 0.8559, 0.7168], ["O", 0.1506, 0.4704, 0.685], ["O", 0.5513, 0.2255, 0.7445], ["O", 0.9083, 0.5413, 0.915], ["O", 0.2406, 0.8373, 0.9644], ["In", 0.9939, 0.4801, 0.713], ["Al", 0.5942, 0.6469, 0.7835], ["O", 0.2948, 0.1361, 0.9578], ["In", 0.5206, 0.8388, 0.6627], ["O", 0.9063, 0.2792, 0.8002]]}, "structure_after_r2scan": {"lattice_angstrom": [[9.567, 5.524, 0.0], [-9.567, 5.524, 0.0], [0.0, 0.0, 46.842]], "sites_fractional": [["Ga", 0.0029, 0.4989, 0.5996], ["Ga", 0.1717, 0.8379, 0.5989], ["Ga", 0.0016, 0.0013, 0.5976], ["Ga", 0.1668, 0.3341, 0.5988], ["Ga", 0.3342, 0.6669, 0.5989], ["Ga", 0.3357, 0.1659, 0.5992], ["Ga", 0.5013, 0.5001, 0.5992], ["Ga", 0.6684, 0.8357, 0.5976], ["Ga", 0.5019, 0.0035, 0.5986], ["Ga", 0.6688, 0.3351, 0.5988], ["Ga", 0.8355, 0.6701, 0.599], ["Ga", 0.8375, 0.1694, 0.5993], ["N", 0.1684, 0.6681, 0.5856], ["N", 0.3369, 0.0022, 0.5843], ["N", 0.1694, 0.1685, 0.5855], ["N", 0.3348, 0.5005, 0.5857], ["N", 0.5006, 0.8349, 0.5856], ["N", 0.5013, 0.3338, 0.5854], ["N", 0.6673, 0.6672, 0.585], ["N", 0.8351, 0.0026, 0.5846], ["N", 0.6699, 0.1691, 0.5854], ["N", 0.8369, 0.5035, 0.5862], ["N", 0.0027, 0.834, 0.5852], ["N", 0.0025, 0.3344, 0.5845], ["Ga", 0.1667, 0.6668, 0.544], ["Ga", 0.3338, 0.0004, 0.5433], ["Ga", 0.1674, 0.1672, 0.5437], ["Ga", 0.3335, 0.4999, 0.5438], ["Ga", 0.4998, 0.8337, 0.5437], ["Ga", 0.5, 0.3332, 0.5438], ["Ga", 0.6667, 0.6664, 0.5435], ["Ga", 0.8337, 0.001, 0.5434], ["Ga", 0.6673, 0.167, 0.5438], ["Ga", 0.8342, 0.5007, 0.5441], ["Ga", 0.0004, 0.8331, 0.5436], ["Ga", 0.0003, 0.3334, 0.5435], ["N", 0.0, 0.5, 0.5299], ["N", 0.1667, 0.8333, 0.5299], ["N", 0.0, 0.0, 0.5299], ["N", 0.1667, 0.3333, 0.5299], ["N", 0.3333, 0.6667, 0.5299], ["N", 0.3333, 0.1667, 0.5299], ["N", 0.5, 0.5, 0.5299], ["N", 0.6667, 0.8333, 0.5299], ["N", 0.5, 0.0, 0.5299], ["N", 0.6667, 0.3333, 0.5299], ["N", 0.8333, 0.6667, 0.5299], ["N", 0.8333, 0.1667, 0.5299], ["Ga", 0.0, 0.5, 0.4881], ["Ga", 0.1667, 0.8333, 0.4881], ["Ga", 0.0, 0.0, 0.4881], ["Ga", 0.1667, 0.3333, 0.4881], ["Ga", 0.3333, 0.6667, 0.4881], ["Ga", 0.3333, 0.1667, 0.4881], ["Ga", 0.5, 0.5, 0.4881], ["Ga", 0.6667, 0.8333, 0.4881], ["Ga", 0.5, 0.0, 0.4881], ["Ga", 0.6667, 0.3333, 0.4881], ["Ga", 0.8333, 0.6667, 0.4881], ["Ga", 0.8333, 0.1667, 0.4881], ["N", 0.1667, 0.6667, 0.4744], ["N", 0.3333, 1.0, 0.4744], ["N", 0.1667, 0.1667, 0.4744], ["N", 0.3333, 0.5, 0.4744], ["N", 0.5, 0.8333, 0.4744], ["N", 0.5, 0.3333, 0.4744], ["N", 0.6667, 0.6667, 0.4744], ["N", 0.8333, 1.0, 0.4744], ["N", 0.6667, 0.1667, 0.4744], ["N", 0.8333, 0.5, 0.4744], ["N", 0.0, 0.8333, 0.4744], ["N", 1.0, 0.3333, 0.4744], ["Ga", 0.1667, 0.6667, 0.4327], ["Ga", 0.3333, 1.0, 0.4327], ["Ga", 0.1667, 0.1667, 0.4327], ["Ga", 0.3333, 0.5, 0.4327], ["Ga", 0.5, 0.8333, 0.4327], ["Ga", 0.5, 0.3333, 0.4327], ["Ga", 0.6667, 0.6667, 0.4327], ["Ga", 0.8333, 1.0, 0.4327], ["Ga", 0.6667, 0.1667, 0.4327], ["Ga", 0.8333, 0.5, 0.4327], ["Ga", 0.0, 0.8333, 0.4327], ["Ga", 1.0, 0.3333, 0.4327], ["N", 0.0, 0.5, 0.419], ["N", 0.1667, 0.8333, 0.419], ["N", 0.0, 0.0, 0.419], ["N", 0.1667, 0.3333, 0.419], ["N", 0.3333, 0.6667, 0.419], ["N", 0.3333, 0.1667, 0.419], ["N", 0.5, 0.5, 0.419], ["N", 0.6667, 0.8333, 0.419], ["N", 0.5, 0.0, 0.419], ["N", 0.6667, 0.3333, 0.419], ["N", 0.8333, 0.6667, 0.419], ["N", 0.8333, 0.1667, 0.419], ["Ga", 0.0, 0.5, 0.3772], ["Ga", 0.1667, 0.8333, 0.3772], ["Ga", 0.0, 0.0, 0.3772], ["Ga", 0.1667, 0.3333, 0.3772], ["Ga", 0.3333, 0.6667, 0.3772], ["Ga", 0.3333, 0.1667, 0.3772], ["Ga", 0.5, 0.5, 0.3772], ["Ga", 0.6667, 0.8333, 0.3772], ["Ga", 0.5, 0.0, 0.3772], ["Ga", 0.6667, 0.3333, 0.3772], ["Ga", 0.8333, 0.6667, 0.3772], ["Ga", 0.8333, 0.1667, 0.3772], ["N", 0.1667, 0.6667, 0.3635], ["N", 0.3333, 1.0, 0.3635], ["N", 0.1667, 0.1667, 0.3635], ["N", 0.3333, 0.5, 0.3635], ["N", 0.5, 0.8333, 0.3635], ["N", 0.5, 0.3333, 0.3635], ["N", 0.6667, 0.6667, 0.3635], ["N", 0.8333, 1.0, 0.3635], ["N", 0.6667, 0.1667, 0.3635], ["N", 0.8333, 0.5, 0.3635], ["N", 0.0, 0.8333, 0.3635], ["N", 1.0, 0.3333, 0.3635], ["H", 0.3333, 1.0, 0.3418], ["H", 0.1667, 0.1667, 0.3418], ["H", 0.3333, 0.5, 0.3418], ["H", 0.5, 0.8333, 0.3418], ["H", 0.6667, 0.6667, 0.3418], ["H", 0.6667, 0.1667, 0.3418], ["H", 0.8333, 0.5, 0.3418], ["H", 0.0, 0.8333, 0.3418], ["H", 1.0, 0.3333, 0.3418], ["Ga", 0.998, 0.4964, 0.0019], ["Ga", 0.1737, 0.8357, 0.9994], ["Ga", 0.9948, 0.9997, 0.9996], ["Ga", 0.1599, 0.3289, 0.9992], ["Ga", 0.3289, 0.6673, 0.007], ["Ga", 0.3215, 0.1586, 0.9983], ["Ga", 0.4978, 0.4996, 0.0013], ["Ga", 0.665, 0.827, 0.0009], ["Ga", 0.4992, 0.0011, 0.9963], ["Ga", 0.6639, 0.3381, 0.9974], ["Ga", 0.8416, 0.668, 0.0002], ["Ga", 0.8312, 0.164, 0.0013], ["N", 0.1631, 0.6665, 0.0156], ["N", 0.3384, 0.0037, 0.013], ["N", 0.1631, 0.1659, 0.0137], ["N", 0.3278, 0.4984, 0.014], ["N", 0.4986, 0.8353, 0.0133], ["N", 0.4921, 0.3276, 0.0123], ["N", 0.6694, 0.6634, 0.0137], ["N", 0.8285, 0.9946, 0.0148], ["N", 0.6633, 0.1689, 0.0118], ["N", 0.8307, 0.4962, 0.0141], ["N", 0.0061, 0.8379, 0.0132], ["N", 0.9965, 0.3293, 0.0148], ["Ga", 0.1647, 0.667, 0.0567], ["Ga", 0.3348, 0.0011, 0.0547], ["Ga", 0.1665, 0.1664, 0.0551], ["Ga", 0.332, 0.498, 0.056], ["Ga", 0.5016, 0.8361, 0.0557], ["Ga", 0.4989, 0.3312, 0.0545], ["Ga", 0.6679, 0.6665, 0.0554], ["Ga", 0.8336, 0.9996, 0.0557], ["Ga", 0.6658, 0.1676, 0.0542], ["Ga", 0.8321, 0.4988, 0.0553], ["Ga", 0.0012, 0.8345, 0.0549], ["Ga", 0.9997, 0.3325, 0.0557], ["N", 0.0, 0.5, 0.0691], ["N", 0.1667, 0.8333, 0.0691], ["N", 0.0, 0.0, 0.0691], ["N", 0.1667, 0.3333, 0.0691], ["N", 0.3333, 0.6667, 0.0691], ["N", 0.3333, 0.1667, 0.0691], ["N", 0.5, 0.5, 0.0691], ["N", 0.6667, 0.8333, 0.0691], ["N", 0.5, 0.0, 0.0691], ["N", 0.6667, 0.3333, 0.0691], ["N", 0.8333, 0.6667, 0.0691], ["N", 0.8333, 0.1667, 0.0691], ["Ga", 0.0, 0.5, 0.1109], ["Ga", 0.1667, 0.8333, 0.1109], ["Ga", 0.0, 0.0, 0.1109], ["Ga", 0.1667, 0.3333, 0.1109], ["Ga", 0.3333, 0.6667, 0.1109], ["Ga", 0.3333, 0.1667, 0.1109], ["Ga", 0.5, 0.5, 0.1109], ["Ga", 0.6667, 0.8333, 0.1109], ["Ga", 0.5, 0.0, 0.1109], ["Ga", 0.6667, 0.3333, 0.1109], ["Ga", 0.8333, 0.6667, 0.1109], ["Ga", 0.8333, 0.1667, 0.1109], ["N", 0.1667, 0.6667, 0.1246], ["N", 0.3333, 1.0, 0.1246], ["N", 0.1667, 0.1667, 0.1246], ["N", 0.3333, 0.5, 0.1246], ["N", 0.5, 0.8333, 0.1246], ["N", 0.5, 0.3333, 0.1246], ["N", 0.6667, 0.6667, 0.1246], ["N", 0.8333, 1.0, 0.1246], ["N", 0.6667, 0.1667, 0.1246], ["N", 0.8333, 0.5, 0.1246], ["N", 0.0, 0.8333, 0.1246], ["N", 1.0, 0.3333, 0.1246], ["Ga", 0.1667, 0.6667, 0.1663], ["Ga", 0.3333, 1.0, 0.1663], ["Ga", 0.1667, 0.1667, 0.1663], ["Ga", 0.3333, 0.5, 0.1663], ["Ga", 0.5, 0.8333, 0.1663], ["Ga", 0.5, 0.3333, 0.1663], ["Ga", 0.6667, 0.6667, 0.1663], ["Ga", 0.8333, 1.0, 0.1663], ["Ga", 0.6667, 0.1667, 0.1663], ["Ga", 0.8333, 0.5, 0.1663], ["Ga", 0.0, 0.8333, 0.1663], ["Ga", 1.0, 0.3333, 0.1663], ["N", 0.0, 0.5, 0.18], ["N", 0.1667, 0.8333, 0.18], ["N", 0.0, 0.0, 0.18], ["N", 0.1667, 0.3333, 0.18], ["N", 0.3333, 0.6667, 0.18], ["N", 0.3333, 0.1667, 0.18], ["N", 0.5, 0.5, 0.18], ["N", 0.6667, 0.8333, 0.18], ["N", 0.5, 0.0, 0.18], ["N", 0.6667, 0.3333, 0.18], ["N", 0.8333, 0.6667, 0.18], ["N", 0.8333, 0.1667, 0.18], ["Ga", 0.0, 0.5, 0.2218], ["Ga", 0.1667, 0.8333, 0.2218], ["Ga", 0.0, 0.0, 0.2218], ["Ga", 0.1667, 0.3333, 0.2218], ["Ga", 0.3333, 0.6667, 0.2218], ["Ga", 0.3333, 0.1667, 0.2218], ["Ga", 0.5, 0.5, 0.2218], ["Ga", 0.6667, 0.8333, 0.2218], ["Ga", 0.5, 0.0, 0.2218], ["Ga", 0.6667, 0.3333, 0.2218], ["Ga", 0.8333, 0.6667, 0.2218], ["Ga", 0.8333, 0.1667, 0.2218], ["N", 0.1667, 0.6667, 0.2354], ["N", 0.3333, 1.0, 0.2354], ["N", 0.1667, 0.1667, 0.2354], ["N", 0.3333, 0.5, 0.2354], ["N", 0.5, 0.8333, 0.2354], ["N", 0.5, 0.3333, 0.2354], ["N", 0.6667, 0.6667, 0.2354], ["N", 0.8333, 1.0, 0.2354], ["N", 0.6667, 0.1667, 0.2354], ["N", 0.8333, 0.5, 0.2354], ["N", 0.0, 0.8333, 0.2354], ["N", 1.0, 0.3333, 0.2354], ["H", 0.3333, 1.0, 0.2572], ["H", 0.1667, 0.1667, 0.2572], ["H", 0.3333, 0.5, 0.2572], ["H", 0.5, 0.8333, 0.2572], ["H", 0.6667, 0.6667, 0.2572], ["H", 0.6667, 0.1667, 0.2572], ["H", 0.8333, 0.5, 0.2572], ["H", 0.0, 0.8333, 0.2572], ["H", 1.0, 0.3333, 0.2572], ["O", 0.3127, 0.3243, 0.6918], ["Al", 0.9581, 0.1444, 0.9372], ["In", 0.6713, 0.5021, 0.6601], ["O", 0.5652, 0.0501, 0.8826], ["O", 0.4671, 0.2033, 0.9084], ["O", 0.6731, 0.4132, 0.7915], ["O", 0.1102, 0.6268, 0.8645], ["O", 0.0971, 0.0017, 0.8561], ["O", 0.0268, 0.491, 0.6381], ["O", 0.7915, 0.0093, 0.9172], ["O", 0.1836, 0.7161, 0.7657], ["O", 0.5382, 0.0074, 0.9562], ["O", 0.4978, 0.7928, 0.9116], ["O", 0.8304, 0.0677, 0.853], ["O", 0.2832, 0.8629, 0.8902], ["O", 0.695, 0.063, 0.769], ["In", 0.6684, 0.933, 0.8803], ["O", 0.18, 0.5742, 0.9178], ["O", 0.3924, 0.4408, 0.9099], ["In", 0.6798, 0.4508, 0.7459], ["In", 0.4422, 0.3244, 0.9384], ["O", 0.1999, 0.8495, 0.6375], ["O", 0.77, 0.8827, 0.7412], ["Al", 0.1531, 0.1648, 0.7781], ["O", 0.3023, 0.9857, 0.7374], ["Al", 0.8355, 0.2243, 0.8372], ["In", 0.1688, 0.6734, 0.6609], ["O", 0.8661, 0.3266, 0.6842], ["O", 0.6904, 0.5979, 0.9179], ["O", 0.4955, 0.6714, 0.6879], ["O", 0.6833, 0.8479, 0.637], ["Al", 0.8878, 0.8845, 0.7672], ["O", 0.8779, 0.467, 0.7479], ["Al", 0.5213, 0.6736, 0.8441], ["O", 0.0746, 0.8696, 0.9179], ["O", 0.2238, 0.0849, 0.7997], ["In", 0.081, 0.8216, 0.874], ["Al", 0.2515, 0.1158, 0.8371], ["O", 0.4821, 0.8086, 0.8483], ["O", 0.4435, 0.9739, 0.7902], ["In", 0.8433, 0.0466, 0.7085], ["O", 0.3185, 0.1366, 0.6379], ["O", 0.0861, 0.1311, 0.9134], ["O", 0.1845, 0.506, 0.744], ["Al", 0.1255, 0.6655, 0.8277], ["O", 0.9771, 0.2995, 0.9175], ["In", 0.6096, 0.1999, 0.7867], ["O", 0.1603, 0.328, 0.6389], ["Al", 0.8793, 0.158, 0.7729], ["O", 0.481, 0.141, 0.6852], ["In", 0.3624, 0.1883, 0.717], ["O", 0.3619, 0.5403, 0.8596], ["In", 0.1563, 0.3258, 0.7207], ["O", 0.1306, 0.3142, 0.9606], ["O", 0.3438, 0.6654, 0.639], ["O", 0.8636, 0.6728, 0.8601], ["O", 0.0176, 0.1895, 0.6847], ["Al", 0.0008, 0.3298, 0.6592], ["O", 0.7768, 0.7479, 0.7899], ["Al", 0.3126, 0.6728, 0.7577], ["O", 0.5, 0.4927, 0.6387], ["O", 0.9441, 0.2218, 0.7385], ["In", 0.0269, 0.1366, 0.8722], ["O", 0.692, 0.5333, 0.7029], ["In", 0.427, 0.0017, 0.9188], ["Al", 0.1213, 0.0251, 0.9367], ["O", 0.6533, 0.3787, 0.9585], ["O", 0.0364, 0.5104, 0.9642], ["O", 0.6429, 0.8178, 0.962], ["In", 0.7783, 0.5897, 0.8182], ["In", 0.5359, 0.6471, 0.9311], ["O", 0.2033, 0.1867, 0.7421], ["In", 0.4718, 0.9896, 0.7152], ["O", 0.8836, 0.6628, 0.9629], ["O", 0.2034, 0.0146, 0.686], ["O", 0.8281, 0.86, 0.6881], ["O", 0.193, 0.5725, 0.8101], ["Al", 0.5397, 0.9044, 0.7724], ["O", 0.8508, 0.1949, 0.638], ["Al", 0.097, 0.4284, 0.9408], ["In", 0.3162, 0.6924, 0.885], ["In", 0.1566, 0.1471, 0.6609], ["O", 0.8014, 0.3397, 0.8601], ["O", 0.2187, 0.849, 0.8279], ["O", 0.2648, 0.2719, 0.8532], ["In", 0.021, 0.4952, 0.7796], ["O", 0.9935, 0.0159, 0.9607], ["In", 0.5919, 0.2519, 0.8705], ["Al", 0.7757, 0.5308, 0.9393], ["O", 0.4776, 0.7261, 0.7829], ["Al", 0.7118, 0.614, 0.8805], ["O", 0.0271, 0.3191, 0.8546], ["O", 0.5605, 0.5858, 0.8183], ["Al", 0.4, 0.4085, 0.8739], ["O", 0.1994, 0.3267, 0.7903], ["O", 0.968, 0.6051, 0.8096], ["O", 0.504, 0.0119, 0.6385], ["Al", 0.6812, 0.9796, 0.9467], ["O", 0.4504, 0.8268, 0.74], ["O", 0.045, 0.6726, 0.6954], ["In", 0.6584, 0.7032, 0.7141], ["O", 0.9629, 0.0583, 0.781], ["O", 0.6525, 0.1401, 0.8259], ["O", 0.9866, 0.9875, 0.6368], ["Al", 0.8336, 0.8479, 0.6513], ["Al", 0.3359, 0.0027, 0.659], ["O", 0.6491, 0.7281, 0.8712], ["O", 0.6735, 0.3437, 0.6382], ["In", 0.9721, 0.437, 0.8867], ["In", 0.2022, 0.4073, 0.8279], ["O", 0.3457, 0.8585, 0.6811], ["In", 0.4456, 0.9699, 0.838], ["O", 0.4149, 0.1386, 0.8444], ["O", 0.8247, 0.1298, 0.9632], ["O", 0.5774, 0.57, 0.751], ["In", 0.6799, 0.1877, 0.663], ["O", 0.8206, 0.6875, 0.6389], ["O", 0.6518, 0.0137, 0.6916], ["O", 0.0278, 0.8657, 0.7556], ["O", 0.4721, 0.4969, 0.9631], ["O", 0.5766, 0.4446, 0.8676], ["In", 0.0764, 0.6937, 0.938], ["In", 0.3445, 0.4952, 0.6646], ["In", 0.2235, 0.9089, 0.7807], ["In", 0.1098, 0.8553, 0.7165], ["O", 0.1473, 0.4706, 0.6846], ["O", 0.546, 0.2335, 0.7442], ["O", 0.8986, 0.5377, 0.9144], ["O", 0.2332, 0.8391, 0.9629], ["In", 0.9889, 0.4787, 0.7126], ["Al", 0.5906, 0.6528, 0.7835], ["O", 0.2872, 0.1337, 0.9577], ["In", 0.5181, 0.8391, 0.662], ["O", 0.905, 0.2833, 0.7997]]}, "definitions": "The barrier for holes is the channel's valence edge less the insulator's, and that for electrons is the insulator's conduction edge less the channel's. By our own rule, the glass's valence edge passes over one filled level for every 20 anions, which in oxides usually puts it 0.2 to 0.7 eV under the highest, and with nitrogen can put it further. Its conduction edge passes over up to as many empty levels that are spread over fewer than ten atoms.", "run_times": ["r²SCAN and HSE06 on the channel's crystal (4 atoms): 11 s on 16 vCPUs (Intel Xeon).", "melt, quench and vibrations of the glass with PET-MAD, 6 runs (120 atoms): 2,015 to 5,563 s each on 4 vCPUs (AMD EPYC).", "r²SCAN relaxation of the glass in the DFT code, 6 runs (120 atoms): 135 to 402 s each on 16 vCPUs (Intel Xeon).", "levels of the glass in the DFT code, once with HSE06 and twice with dielectric-dependent PBE0, 6 runs (120 atoms): 400 to 632 s each on 16 vCPUs (Intel Xeon).", "melt and quench of the insulator on the channel with PET-MAD, 10 runs (302 atoms): 809 to 1,799 s each on 16 vCPUs (AMD EPYC, Intel Xeon).", "r²SCAN relaxation of the stack in the DFT code, 10 runs (392 atoms): 377 to 898 s each on 16 vCPUs (Intel Xeon)."]}